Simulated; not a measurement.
{"material": "amorphous SiO₂/largely crystalline HfO₂ with an oxide layer of 75% Ce and 25% Ga", "family": "dipole layers between amorphous silica and largely crystalline hafnia", "design": {"dopant": "Ce", "codopant": "Ga", "share": 25}, "added_cations_1e14_per_cm2": {"Ce": 5.44, "Ga": 1.81}, "method": "Learned potentials made this structure. NEP89 quenched the two films, and PET-MAD relaxed them, and then, with every mass set to 25 u, melted the middle of the stack at 5000 K, held it at 3200 K for 4.5 ps, cooled it to 1400 K in 9 ps and then to 100 K, and relaxed it. r²SCAN at 500 eV (PAW, Γ point, dipole correction) then relaxed it for up to 12 steps, towards 0.12 eV/Å. Atoms tagged 0 stayed where the potentials put them, and those tagged 2 moved as one body. The undoped stacks' and crystalline oxides' values were calculated beforehand in the DFT code, with the same PAW files. A threshold shift is the vacuum step of a blank, which is the same stack with a layer of HfO₂, less this stack's.", "check_against_measurements": "This method missed its check: for six elements, differences between mean shifts were 0.32 V off, where 0.25 was allowed and predicting no change gives 0.44. That supports a large change's direction, and not its size. The other quantities are unchecked. No measured shift was compared for Ce. No measured shift was compared for Ga.", "limits": "There is no silicon channel, gate metal or fixed charge, and the layer was put at the interface by hand. The potentials have no explicit long-range electrostatics. PET-MAD's energies favour large dipoles more than r²SCAN's do, so it probably exaggerates differences between layers. The slab's free faces can set its gap. The melt's height is fixed by an assumed volume for each oxide, which the added thickness mostly repeats.", "note": "This is one small glass. Its step scatters from glass to glass by 0.6 to 1.2 V, depending on the layer, so only the mean of many is a prediction. A state's shares are as the DFT code divides it among the atoms, and another division would give other shares.", "zero_of_the_shifts": "The blank only adds HfO₂ to HfO₂, which should shift nothing, yet its vacuum step lies 0.26 ± 0.05 V from that of the stack with no layer, for an unknown cause. So the zero of these shifts is unsure by about that much, and those from the blank were mostly more negative than the measured ones.", "threshold_shift_of_all_cells_V": {"mean": -0.463, "standard_error": 0.065, "cells": 123, "mean_from_the_stack_with_no_layer": -0.201}, "r2SCAN": {"vacuum_step_hafnia_less_silica_eV": -1.011, "slab_gap_eV": 1.215, "highest_filled_state_shares": {"O": 0.95, "Si": 0.0, "Hf": 0.05, "Ce": 0.0, "Ga": 0.0}, "lowest_empty_state_shares": {"O": 0.04, "Si": 0.0, "Hf": 0.0, "Ce": 0.96, "Ga": 0.0}, "threshold_shift_V": -0.818, "largest_force_left_eV_per_angstrom": 0.105, "dopants": {"Ce": {"effective_coordination_number": 4.64, "oxygen_bond_angstrom": 2.231, "share_of_its_oxygens_on_Si": 0.45, "share_of_its_oxygens_on_Hf": 0.66}, "Ga": {"effective_coordination_number": 3.52, "oxygen_bond_angstrom": 1.801, "share_of_its_oxygens_on_Si": 0.86, "share_of_its_oxygens_on_Hf": 0.29}}, "Si_O_Si_bridges": 38, "oxygens_on_one_Si": 20, "O_O_bonds": 0}, "structure_from_the_learned_potentials": {"cell_angstrom": [10.5, 10.5, 29.0], "elements": "O O Si O O Si O O O O Si Si O Si O O Si Si Si O Si O O O Si Si O O O O Si Si O O O O Si O O O O O Si O Si Si O Si O O O O Si O O O O O O O O Si O Si Si Si O O Si O O O O O Hf O O O O O O Hf Hf Hf Hf O Hf Hf O O O O O O O Hf O Hf O O O O O O Hf O Hf Hf O O Hf O Hf O O O O O Hf Hf Hf O O Hf O O O Hf O O O Hf Hf O O Hf O O O O Hf Hf O O O Ce O Ce O O O O O Ce O Ce Ce Ga O O O Ga O O O O Ce", "tags": "10011100110111100111001010010100011010000001010000110001011001111111010121122121211112211111222221211221122211222122111111112222111221221211222211111111111111111111111", "positions_angstrom": [[8.709, 3.717, 9.476], [4.109, 6.675, 7.248], [1.584, 4.051, 7.772], [8.247, 6.815, 12.621], [6.628, 5.633, 11.115], [1.374, 4.233, 10.942], [2.352, 7.379, 5.495], [8.678, 5.124, 7.389], [3.596, 1.525, 10.178], [7.466, 8.651, 14.434], [1.629, 8.667, 6.216], [6.705, 6.889, 12.122], [9.469, 5.555, 15.556], [1.784, 8.963, 9.358], [6.262, 8.235, 11.266], [1.655, 8.47, 7.842], [7.398, 9.168, 8.305], [1.132, 9.552, 13.149], [6.72, 9.709, 10.872], [2.708, 9.48, 12.548], [3.836, 0.393, 6.073], [2.869, 3.189, 7.304], [5.21, 4.037, 18.103], [0.127, 3.354, 7.607], [2.804, 5.195, 14.945], [7.943, 5.652, 6.025], [7.91, 9.407, 5.205], [0.673, 10.12, 9.458], [6.96, 10.434, 7.384], [1.663, 7.822, 10.484], [5.672, 6.67, 7.668], [6.789, 10.482, 5.764], [5.194, 10.15, 5.523], [3.311, 9.498, 9.555], [1.476, 0.206, 14.279], [5.534, 3.272, 6.43], [7.155, 10.058, 13.783], [0.074, 8.82, 5.728], [6.182, 8.06, 8.364], [6.534, 6.389, 6.337], [7.602, 4.289, 5.152], [2.514, 9.981, 5.821], [3.943, 3.288, 6.074], [5.644, 0.01, 9.95], [9.007, 8.393, 5.93], [4.748, 2.965, 14.111], [3.984, 0.674, 7.679], [2.973, 6.073, 6.242], [8.116, 2.613, 7.055], [3.692, 1.853, 5.32], [8.9, 1.365, 10.376], [1.694, 4.403, 9.362], [9.042, 3.619, 7.903], [3.614, 4.779, 5.42], [7.008, 1.477, 5.119], [4.094, 6.067, 10.606], [8.846, 6.849, 5.378], [1.121, 5.585, 11.809], [10.393, 10.064, 12.284], [8.65, 8.45, 7.529], [5.913, 5.393, 8.636], [4.164, 0.313, 9.27], [0.165, 3.189, 11.154], [9.105, 2.885, 10.811], [3.989, 2.717, 11.179], [5.404, 5.19, 10.182], [6.317, 6.008, 16.023], [2.69, 3.543, 11.593], [7.038, 2.917, 5.889], [7.978, 9.505, 9.797], [1.665, 5.462, 6.994], [4.492, 2.107, 12.656], [0.316, 5.944, 23.874], [1.17, 3.006, 19.581], [2.152, 1.326, 19.828], [7.957, 7.685, 21.866], [5.236, 0.69, 22.061], [7.359, 10.41, 12.17], [8.001, 2.433, 23.82], [1.656, 6.432, 19.806], [0.311, 2.444, 23.88], [2.258, 8.297, 19.56], [8.319, 7.332, 19.689], [0.396, 4.078, 16.206], [3.663, 0.222, 13.978], [0.309, 9.446, 23.881], [6.709, 4.184, 23.447], [5.227, 8.599, 18.762], [8.838, 9.372, 20.138], [0.864, 7.99, 13.533], [5.746, 8.852, 16.887], [6.506, 2.493, 19.802], [7.957, 4.182, 21.862], [8.001, 9.43, 23.826], [5.236, 4.19, 22.057], [1.459, 7.695, 23.452], [10.486, 0.692, 22.064], [10.065, 9.501, 18.302], [2.707, 7.701, 21.865], [6.938, 2.125, 16.874], [4.401, 5.557, 20.222], [7.957, 0.681, 21.868], [5.236, 7.693, 22.059], [2.826, 0.974, 17.94], [1.723, 0.086, 16.406], [10.484, 7.694, 22.065], [4.121, 2.44, 22.346], [6.707, 7.685, 23.45], [8.236, 3.273, 12.105], [9.198, 7.795, 18.032], [1.457, 0.694, 23.455], [8.006, 5.929, 23.82], [9.372, 2.439, 22.349], [3.887, 2.301, 20.091], [5.56, 2.438, 23.874], [2.752, 9.446, 23.825], [1.465, 8.983, 17.658], [10.165, 10.206, 16.35], [6.108, 4.451, 19.855], [9.098, 1.475, 16.337], [9.86, 4.063, 19.334], [0.59, 4.966, 17.973], [3.408, 9.715, 15.597], [7.76, 0.897, 19.842], [2.708, 4.192, 21.861], [2.757, 5.945, 23.816], [2.754, 2.448, 23.823], [9.374, 5.938, 22.348], [0.681, 2.029, 16.309], [6.402, 7.218, 19.441], [3.864, 4.289, 14.097], [9.37, 9.441, 22.352], [6.706, 0.685, 23.452], [3.621, 7.463, 18.334], [5.564, 5.938, 23.871], [4.124, 5.941, 22.343], [9.525, 5.874, 20.308], [10.486, 4.189, 22.063], [7.753, 4.988, 18.841], [6.126, 0.006, 18.998], [1.462, 4.192, 23.45], [4.12, 9.442, 22.35], [5.559, 9.438, 23.878], [2.707, 0.699, 21.868], [9.265, 3.313, 17.496], [5.132, 1.809, 18.001], [3.874, 9.388, 20.164], [2.762, 5.045, 18.855], [1.028, 10.011, 19.813], [4.15, 1.868, 15.148], [5.116, 3.613, 10.469], [7.933, 0.836, 14.469], [9.051, 3.103, 15.024], [9.995, 6.252, 13.653], [9.161, 2.384, 20.273], [7.376, 4.435, 16.569], [5.382, 7.818, 15.183], [7.887, 2.584, 13.704], [2.61, 4.645, 16.472], [5.505, 10.066, 13.849], [3.22, 6.709, 14.589], [9.901, 10.452, 10.623], [8.894, 0.685, 18.221], [1.252, 4.859, 14.448], [5.481, 6.861, 13.184], [6.3, 3.326, 14.303], [2.89, 7.08, 12.045]]}, "structure_after_r2SCAN": {"cell_angstrom": [10.5, 10.5, 29.0], "elements": "O O Si O O Si O O O O Si Si O Si O O Si Si Si O Si O O O Si Si O O O O Si Si O O O O Si O O O O O Si O Si Si O Si O O O O Si O O O O O O O O Si O Si Si Si O O Si O O O O O Hf O O O O O O Hf Hf Hf Hf O Hf Hf O O O O O O O Hf O Hf O O O O O O Hf O Hf Hf O O Hf O Hf O O O O O Hf Hf Hf O O Hf O O O Hf O O O Hf Hf O O Hf O O O O Hf Hf O O O Ce O Ce O O O O O Ce O Ce Ce Ga O O O Ga O O O O Ce", "tags": "10011100110111100111001010010100011010000001010000110001011001111111010121122121211112211111222221211221122211222122111111112222111221221211222211111111111111111111111", "positions_angstrom": [[8.648, 3.758, 9.456], [4.109, 6.675, 7.248], [1.584, 4.051, 7.772], [8.005, 6.776, 12.731], [6.481, 5.587, 11.158], [1.283, 4.249, 10.948], [2.352, 7.379, 5.495], [8.678, 5.124, 7.389], [3.552, 1.454, 10.183], [7.225, 8.686, 14.437], [1.629, 8.667, 6.216], [6.51, 6.879, 12.119], [9.193, 5.606, 15.55], [1.769, 8.994, 9.346], [6.229, 8.22, 11.208], [1.655, 8.47, 7.842], [7.398, 9.168, 8.305], [0.964, 9.596, 13.108], [6.685, 9.701, 10.852], [2.549, 9.473, 12.57], [3.836, 0.393, 6.073], [2.869, 3.189, 7.304], [4.879, 4.071, 18.059], [0.127, 3.354, 7.607], [2.533, 5.201, 14.918], [7.943, 5.652, 6.025], [7.91, 9.407, 5.205], [0.726, 10.215, 9.425], [6.96, 10.434, 7.384], [1.549, 7.891, 10.494], [5.672, 6.67, 7.668], [6.789, 10.482, 5.764], [5.194, 10.15, 5.523], [3.326, 9.443, 9.551], [1.271, 0.298, 14.204], [5.534, 3.272, 6.43], [6.915, 10.084, 13.766], [0.074, 8.82, 5.728], [6.182, 8.06, 8.364], [6.534, 6.389, 6.337], [7.602, 4.289, 5.152], [2.514, 9.981, 5.821], [3.943, 3.288, 6.074], [5.645, -0.003, 9.897], [9.007, 8.393, 5.93], [4.551, 3.034, 14.078], [3.984, 0.674, 7.679], [2.973, 6.073, 6.242], [8.116, 2.613, 7.055], [3.692, 1.853, 5.32], [8.911, 1.399, 10.256], [1.632, 4.387, 9.37], [9.042, 3.619, 7.903], [3.614, 4.779, 5.42], [7.008, 1.477, 5.119], [4.0, 6.071, 10.515], [8.846, 6.849, 5.378], [1.169, 5.63, 11.803], [10.255, 10.044, 12.175], [8.65, 8.45, 7.529], [5.913, 5.393, 8.636], [4.151, 0.278, 9.255], [-0.022, 3.35, 11.257], [8.985, 2.9, 10.785], [3.879, 2.689, 11.146], [5.307, 5.175, 10.145], [5.913, 6.008, 15.966], [2.535, 3.429, 11.568], [7.038, 2.917, 5.889], [7.98, 9.503, 9.806], [1.665, 5.462, 6.994], [4.39, 2.142, 12.643], [-0.075, 6.0, 23.799], [0.792, 3.0, 19.543], [1.785, 1.332, 19.771], [7.565, 7.741, 21.79], [4.844, 0.746, 21.985], [7.234, 10.417, 12.173], [7.609, 2.489, 23.744], [1.339, 6.46, 19.729], [-0.081, 2.5, 23.804], [1.922, 8.326, 19.455], [7.961, 7.403, 19.632], [0.104, 4.086, 16.168], [3.461, 0.296, 13.97], [-0.082, 9.502, 23.805], [6.317, 4.24, 23.372], [4.893, 8.644, 18.719], [8.458, 9.431, 20.052], [0.632, 8.093, 13.637], [5.537, 8.853, 16.879], [6.123, 2.526, 19.75], [7.565, 4.238, 21.786], [7.609, 9.486, 23.75], [4.844, 4.245, 21.982], [1.067, 7.751, 23.376], [10.094, 0.748, 21.988], [9.714, 9.53, 18.197], [2.315, 7.757, 21.789], [6.639, 2.227, 16.818], [4.053, 5.604, 20.147], [7.565, 0.737, 21.792], [4.844, 7.748, 21.984], [2.496, 1.008, 17.886], [1.417, 0.125, 16.34], [10.092, 7.75, 21.989], [3.729, 2.496, 22.271], [6.315, 7.741, 23.374], [7.965, 3.159, 11.998], [8.833, 7.831, 17.956], [1.065, 0.75, 23.379], [7.614, 5.985, 23.745], [8.98, 2.495, 22.273], [3.484, 2.395, 20.003], [5.168, 2.494, 23.799], [2.36, 9.502, 23.749], [1.123, 9.011, 17.557], [9.846, 10.25, 16.252], [5.77, 4.488, 19.81], [8.784, 1.513, 16.284], [9.486, 4.11, 19.279], [0.284, 4.959, 17.946], [3.183, 9.819, 15.595], [7.404, 0.938, 19.764], [2.316, 4.248, 21.786], [2.365, 6.0, 23.74], [2.363, 2.503, 23.747], [8.982, 5.994, 22.272], [0.391, 2.051, 16.285], [6.047, 7.242, 19.393], [3.583, 4.301, 14.042], [8.978, 9.497, 22.276], [6.314, 0.74, 23.376], [3.308, 7.555, 18.248], [5.172, 5.994, 23.796], [3.732, 5.997, 22.267], [9.156, 5.934, 20.229], [10.094, 4.245, 21.988], [7.412, 4.993, 18.769], [5.738, 0.09, 18.914], [1.07, 4.248, 23.374], [3.728, 9.498, 22.274], [5.167, 9.493, 23.802], [2.315, 0.754, 21.792], [8.962, 3.347, 17.433], [4.761, 1.873, 17.946], [3.5, 9.459, 20.091], [2.399, 4.96, 18.888], [0.652, 10.03, 19.718], [3.982, 1.937, 15.132], [4.969, 3.606, 10.407], [7.62, 0.895, 14.468], [8.821, 3.152, 14.958], [9.814, 6.376, 13.734], [8.763, 2.437, 20.192], [7.067, 4.458, 16.522], [5.123, 7.845, 15.171], [7.649, 2.635, 13.656], [2.331, 4.636, 16.435], [5.267, 10.07, 13.774], [2.964, 6.708, 14.552], [9.846, 10.446, 10.494], [8.534, 0.705, 18.134], [0.972, 4.889, 14.419], [5.198, 6.929, 13.075], [6.091, 3.454, 14.262], [2.837, 7.097, 12.003]]}, "run_times": ["melt and quench of 2 cells with the learned potential PET-MAD, 64 runs (167 atoms): 2,063 to 5,001 s each on 4 vCPUs (AMD EPYC, Intel Xeon).", "r²SCAN relaxation, 128 runs (167 atoms): 434 to 13,799 s each on 16 vCPUs (AMD EPYC, Intel Xeon).", "HSE06 single point, 4 runs (167 atoms): 563 to 1,136 s each on 16 vCPUs (AMD EPYC, Intel Xeon)."]}